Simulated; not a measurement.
{"formula": "YSc5Ga3", "space_group": "P6_3/mcm", "property": "electric field gradients and quadrupole couplings", "method": {"name": "r²SCAN", "program": "dft", "known_error": "In our tests on 74 crystals, none a known magnet or with a U, 83 quadrupole couplings lay typically 10% from the measured ones, but small ones can be far off, and in four salts with nearly degenerate d orbitals Fe's Mössbauer splittings were mostly 1.6 to 3 times too large."}, "notes": ["The gradients are for atoms at rest. Vzz is the tensor's principal value of largest size. A coupling is the size of eQVzz/h, for the isotope's tabulated quadrupole moment Q (Stone, IAEA, INDC(NDS)-0833, 2021). A site's number counts its element's sites in the structure's order.", "The gradients are those of the magnetic state, whose order, uneven filling of the orbitals or slight distortion can give a site a gradient or an asymmetry that the structure's symmetry forbids. Where it makes a site's atoms differ, the largest is given. An NQR line leaves out the hyperfine field of that order, which would split it."], "caution": "Some of these results are doubtful; see the notes after them.", "structure": {"cell": {"a": 8.398, "c": 6.261}, "sites": [["Y", "2b", 0, 0, 0], ["Sc", "4d", "1/3", "2/3", 0], ["Sc", "6g", 0.3401, 0, 0.25], ["Ga", "6g", 0.6668, 0, 0.25]], "relaxed_in": "r²SCAN", "starting_structure": "a calculated one from the Alexandria database"}, "values": {"sites": {"Y": {"Vzz_1e21_V_per_m2": 0.7, "asymmetry": 0.0}, "Sc1": {"Vzz_1e21_V_per_m2": -1.91, "asymmetry": 0.0, "isotope": "45Sc", "quadrupole_coupling_size_MHz": 10.1, "highest_NQR_line_MHz": 2.17}, "Sc2": {"Vzz_1e21_V_per_m2": 1.94, "asymmetry": 0.58, "isotope": "45Sc", "quadrupole_coupling_size_MHz": 10.3, "highest_NQR_line_MHz": 2.13}, "Ga": {"Vzz_1e21_V_per_m2": 3.05, "asymmetry": 0.87, "Vzz_axis": "along c", "isotope": "69Ga", "quadrupole_coupling_size_MHz": 12.6, "highest_NQR_line_MHz": 7.06}}}, "ground_state": {"method": "r²SCAN", "program": "dft", "energy_above_hull_meV_per_atom": 44, "magnetic_order": "ferromagnetic"}, "notes_on_the_results": {"notes": ["By Löwdin's projections, Ga's p orbital along the axis of Vzz holds 0.94 electrons, and the two across it 1.00 each on average. These counts move charge from anions to cations, so they compare only between sites with like neighbours, and to about 0.03 electron. In our tests an imbalance of under 0.2 electron followed the gradient poorly.", "At Y, Sc1 and Sc2, a coarser mesh of k-points may change the gradient by up to a quarter, or by 0.04 × 10²¹ V/m² where it is small.", "Where the asymmetry is near 1, Vzz's sign and axis say little.", "The remaining notes are on the crystal's structure and ground state.", "DFT often gives a metal weak moments that the real one lacks, so this one's may not be real."]}, "run_times": {"this_property": ["r²SCAN single point with electric field gradients, 2 runs (18 atoms, spin-polarised): 43 s (288 k-points) and 60 s (640 k-points) on 16 vCPUs (AMD EPYC).", "r²SCAN single point (18 atoms, 288 k-points, spin-polarised): 44 s on 16 vCPUs (AMD EPYC).", "Together these used 39 vCPU-minutes."]}}